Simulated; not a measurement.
{"formula": "CaPd4As3", "space_group": "P4/mmm", "property": "orbital make-up of the electronic states", "method": {"name": "r²SCAN, with Löwdin's projections of the states", "program": "our DFT code", "known_error": "In our tests on 61 crystals, our DFT code and VASP agreed within 0.05 eV on a centre and 1 point on a share nine times in ten, but another choice of orbitals often changes a share by 10 to 60% of itself, and typically moves a centre by 0.1 eV, or by 0.3 for an early metal's d and 0.7 for a metal's p."}, "notes": ["Our DFT code projects the states on free atoms' orbitals, made orthogonal by Löwdin's method, and our own script averages over energy, so counts and shares are approximate.", "A shell's centre is the mean energy of the middle 80% of its filled states, over all its element's atoms, and its marks are the means around their 10% and 90% points. Its count includes its share of the bonds, so a formally empty shell has one too.", "Energies are from the Fermi level, and states are counted down to −12 eV, or −17 for As 4s and As 4p. A shell may have gaps between its marks, so its centre is a mean and needn't be a level. Weight in a distant band can pull a mark far out, and the centre too.", "Densities of states are of both spins, and are converged to about 5%, except beside narrow peaks and in dips. Those at the Fermi level are averaged over about 0.1 eV, so beside a steep edge they take in its tail.", "The rest of the states lies in shells that aren't named, such as most elements' outer s, or in no orbital, as between the atoms. Most metals' empty p shells aren't projected on, so their neighbours' counts and shares take in part of that weight.", "The empty d shell of Ca is projected on for the shares, and not for the counts.", "The d shell of Ca is wide enough to take in part of the neighbours' states, so its weight at the Fermi level can be too high."], "values": {"filled_shells": {"Pd 4d": {"electrons_per_atom": 9.3, "centre_eV": -3.33, "lower_mark_eV": -5.3, "upper_mark_eV": -1.5}, "As 4s": {"electrons_per_atom": 1.6, "centre_eV": -11.9, "lower_mark_eV": -13.4, "upper_mark_eV": -5.1}, "As 4p": {"electrons_per_atom": 3.7, "centre_eV": -4.36, "lower_mark_eV": -6.3, "upper_mark_eV": -0.7}}, "states_at_the_fermi_level_per_eV_per_atom": 0.45, "mean_states_per_eV_per_atom_in_ranges_from_the_fermi_level": {"−1.5 to 0 eV": 0.52, "−0.3 to 0 eV": 0.51, "0 to 0.3 eV": 0.43, "0 to 1.5 eV": 0.35}, "shares_at_the_fermi_level_percent": {"Pd 4d": 42, "As 4p": 37, "Ca 3d": 7, "As 4s": 5, "the rest": 9}, "states_at_the_fermi_level_per_eV_per_atom_of_its_element": {"Ca 3d": 0.27, "Pd 4d": 0.38, "As 4s": 0.057, "As 4p": 0.44}}, "structure": {"cell": {"a": 4.267, "c": 7.971}, "sites": [["Ca", "1a", 0, 0, 0], ["Pd", "4i", 0, 0.5, 0.3196], ["As", "1b", 0, 0, 0.5], ["As", "2h", 0.5, 0.5, 0.154]], "relaxed_in": "r²SCAN", "starting_structure": "a calculated one from the Alexandria database"}, "ground_state": {"method": "r²SCAN", "program": "our DFT code", "energy_above_hull_meV_per_atom": 49, "magnetic_order": "none"}, "notes_on_the_results": {"notes": ["Within 1.5 eV of the Fermi level the density of states, per eV and atom and averaged over about 0.1 eV, is highest (0.74) at −0.65 eV. Within 1.5 eV of the Fermi level it is lowest (0.27) at +1.25 eV."]}, "run_times": {"this_property": ["Our DFT code, r²SCAN single point with density of states, 2 runs (8 atoms, 320 k-points, 2,025-point k-mesh for the density of states): 11 to 13 s each on 16 vCPUs (AMD EPYC).", "Of these, the runs added for the analysis of the shells (methods run: r²SCAN) used 3.5 vCPU-minutes.", "Of these, the runs added for the analysis of the Fermi level (methods run: r²SCAN) used 2.9 vCPU-minutes.", "A calculation may also rest on runs that weren't added for it."]}}